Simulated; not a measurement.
{"formula": "SrRhAl9", "space_group": "P6_3/mmc", "property": "optical response and colour of a metal", "method": {"name": "r²SCAN", "program": "dft", "known_error": "In our tests on 21 metals, its reflectance near 633 nm missed the measured one by 4 percentage points in the median, but by 19 to 28 in copper, TiN and AuAl₂, and in an earlier test by 38 in VN."}, "notes": ["The spectrum is that of independent particles, without local fields or spin–orbit coupling. The free electrons' damping isn't calculated, but taken as 0.1 eV. The transitions between bands are smeared by 0.1 eV, and their lifetimes, which would smooth peaks and dips, are left out.", "A reflectance is a flat surface's at normal incidence, and the colour is that of its mirror reflection in daylight. They and ε are means over polarisations. The film is free-standing and has that mean ε, and the sunlight is AM1.5G. The sphere is far smaller than the wavelength, and a value for a range is a mean over photon energy. The dip is the lowest clear local minimum from 390 to 750 nm, and its place is only rough.", "The lowest plasmon is taken as the first energy at which ε₁ rises through zero with an ε₂ under 2, or under 5 if that zero is sharp. The strongest peak of energy loss can lie far higher. Over 8 eV ε₁ often grazes zero, so the plasmon can be many eV wide, and another zero could have counted. Its energy hasn't been tested against measurement."], "structure": {"cell": {"a": 7.553, "c": 8.232}, "sites": [["Sr", "2b", 0, 0, 0.25], ["Rh", "2c", "1/3", "2/3", 0.25], ["Al", "6h", 0.5264, 0.0528, 0.25], ["Al", "12k", 0.2091, 0.4182, 0.0123]], "relaxed_in": "r²SCAN", "starting_structure": "a guess, made by putting other elements into another crystal's structure, and relaxing or resizing it with learned potentials"}, "values": {"unscreened_plasma_energy_of_free_electrons_eV": 4.04, "polarisation_of_plasmon_and_onset": "none, as they are those of the mean ε", "lowest_plasmon_eV": 15.13, "interband_onset_eV": null, "reflectance_percent": {"450 nm": 67, "550 nm": 64, "633 nm": 66, "650 nm": 65}, "permittivity_at_633_nm": {"ε1": -8.9, "ε2": 35}, "dip_in_reflectance": {"wavelength_nm": 540, "reflectance_percent": 63}, "interband_ε2": {"0.5 eV": 53, "0.75 eV": 49, "1 eV": 50, "1.25 eV": 53, "1.5 eV": 40, "2 eV": 33, "3 eV": 18, "5 eV": 5.0}, "plasmonic_quality_−ε1/ε2_at_633_nm": 0.26, "colour_CIELAB": {"L*": 84, "a*": 2, "b*": -2, "C*": 3}, "sunlight_absorbed_by_an_opaque_piece_percent": 34, "daylight_through_a_10_nm_film_percent": 15, "width_of_hyperbolic_range_eV": 0.0, "absorption_of_a_small_sphere_in_water_um2_per_um3": {"400 to 700 nm": 9.5, "700 to 1350 nm": 3.3}, "mean_interband_ε2_from_800_to_2500_nm": 48}, "ground_state": {"method": "r²SCAN", "program": "dft", "energy_above_hull_meV_per_atom": 4, "magnetic_order": "none"}, "notes_on_the_results": {"notes": ["The mean ε₁ first rises through zero at 0.82 eV, but with an ε₂ of 48 that is too damped to count as a plasmon. The lowest zero that is sharp, or has little loss, is the plasmon at 15.13 eV.", "The mean ε₂ of the transitions between bands is already over 1 at 0.3 eV, the lowest energy that is looked at, so no onset is given. A clear window, in which it stays under 1 just above the plasmon, is looked for only where the plasmon lies under 5 eV.", "At 633 nm, by axis, ε is −14 + 39i across c and 0.76 + 27i along c. Depending on the polarisation, it reflects 70% across c and 58% along c, a contrast of 12 points.", "The absorption of a small sphere of it in water has no strong, clear peak between 0.5 and 5 eV, but rises to 82 μm² per μm³ by 5 eV. The sphere's plasmon needs ε₁ near −3.5 and a small ε₂.", "From 1.26 eV to 2.66 eV, ε₁ is negative for one polarisation and positive for another, and that is the widest of several such stretches. But to count as hyperbolic it has to be larger in size than ε₂ in both, and no such range is 0.05 eV wide. Within that stretch it comes nearest at 2.32 eV, where ε is −13 + 26i across c and 5.9 + 25i along c."]}, "run_times": {"this_property": ["r²SCAN single point with independent-particle optics (22 atoms, 6×6×6 k-mesh, 138 empty bands, k·p interpolation between the k-points): 11 min on 16 vCPUs (AMD EPYC)."]}}